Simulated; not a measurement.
{"formula": "ZrCuSi2", "space_group": "I4/mmm", "property": "Bader charges", "method": {"name": "r²SCAN, with Bader's analysis of the density", "program": "our DFT code", "known_error": "In our tests on over 100 crystals, our DFT code's and VASP's mean charges of an element differed by 0.01 e in the median, and by about 0.3 e at most, in perchlorates, where our DFT code's match a calculation with all the electrons."}, "notes": ["A Bader charge is not an oxidation state: in a salt it's usually smaller, and in an alloy it also counts how the atoms share the space.", "Our own script averages the atoms' charges, and gives any maximum of the density on a bond between two like atoms of a non-metal or metalloid to those atoms.", "Electrons between the atoms, as in an electride, count as an atom's unless the density has a maximum there."], "caution": "The crystal's structure or ground state is in some doubt; see the notes after the results.", "structure": {"cell": {"a": 3.714, "c": 17.992}, "sites": [["Zr", "4e", 0, 0, 0.116], ["Cu", "4d", 0, 0.5, 0.25], ["Si", "4c", 0, 0.5, 0], ["Si", "4e", 0, 0, 0.3328]], "relaxed_in": "r²SCAN", "starting_structure": "a calculated one from the Alexandria database"}, "values": {"mean_charges_e": {"Zr": 1.5, "Cu": -0.29, "Si": -0.6}, "mean_basin_volumes_Å3": {"Zr": 13.8, "Cu": 12.6, "Si": 17.8}}, "ground_state": {"method": "r²SCAN", "program": "our DFT code", "energy_above_hull_meV_per_atom": 89, "magnetic_order": "none"}, "notes_on_the_results": {"notes": ["The remaining notes are on the crystal's structure and ground state.", "Another structure of this formula, one from the Materials Project in space group P4/nmm, lies 66 meV per atom below the crystal."]}, "run_times": {"this_property": ["Our DFT code, r²SCAN single point with Bader charges (8 atoms, 800 k-points): 29 s on 4 vCPUs (Intel Xeon)."]}}